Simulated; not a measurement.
{"series": "Core levels after a step on α-cristobalite SiO₂(101) with 4.9 single silanols per nm²: Hf(C₅H₅)₂L₂ binds at O–H and loses L as HL", "what_changes": "the ligand L", "about": "These values are gathered from the members' own records, and the series may have further members that aren't given here. A pair of members is compared in the methods that have both. The methods disagree on it if two put it in opposite orders, each by more than any stated margin, and it's otherwise too close to tell if one is within that margin. Signs are counted likewise. A percentage is null where the mean size is within the margin. Agreement between methods doesn't show that they're right.", "quantities": [{"quantity": "Hf 4f7/2 binding energy from the clean face's vacuum level, in eV", "methods_and_checks": ["Plane-wave PAW DFT in VASP 6.6.1, as the difference of total energies with and without a core hole, corrected on a surface for the hole's periodic images. Each functional takes the same structure, which r²SCAN+rVV10 in our DFT code relaxed, mostly from a learned potential's proposal. Each element's binding energies are tied to one measured line, so the functionals' agreement on their size shows little, and it's their changes between members that test them. The runs have a frozen core, and on our test molecules r²SCAN's 2p shifts of Al, Si, P and S were on average 6 to 7% larger than all-electron PySCF's, by up to 0.6 eV, and some metals' were off by as large a share or more. A small shift whose initial- and final-state parts nearly cancel can be off by a larger one. A member with unlike atoms of an element gives the sort that its note names. Unless the quantity names an element, that atom can be of another element from one member to the next, as the one that binds comes first. Outside metals each face has its own zero, its vacuum level, so a change of binding energy between faces includes that of their potentials, and spectra wouldn't show it as it stands. Members can differ in their site and coverage, and their own records have the known errors."], "members": [{"member": "Cl", "note": "4f7/2 of Hf in C10H10ClHf, bonded to Cl and 10 C, and to O of the surface; its sort is unchecked against measurements", "r²SCAN": 22.35, "HSE06": 22.23, "PBEsol": 22.05}, {"member": "Me", "note": "4f7/2 of Hf in C11H13Hf, bonded to 11 C, and to O of the surface; its sort is unchecked against measurements", "r²SCAN": 21.5, "HSE06": 21.36, "PBEsol": 21.26}], "agreement": {"margin": 0.1, "all methods": {"on_each_member's_sign": {"agree": 2, "disagree": 0}, "on_each_pair's_order": {"agree": 1, "disagree": 0}}, "HSE06 against r²SCAN": {"on_each_member's_sign": {"agree": 2, "disagree": 0}, "on_each_pair's_order": {"agree": 1, "disagree": 0}, "mean_difference": -0.13, "mean_absolute_difference_as_percent_of_the_mean_size": 0.6, "mean_absolute_difference_in_changes_between_members_as_percent_of_their_mean_size": 2.4}, "PBEsol against r²SCAN": {"on_each_member's_sign": {"agree": 2, "disagree": 0}, "on_each_pair's_order": {"agree": 1, "disagree": 0}, "mean_difference": -0.27, "mean_absolute_difference_as_percent_of_the_mean_size": 1.2, "mean_absolute_difference_in_changes_between_members_as_percent_of_their_mean_size": 7.1}}}, {"quantity": "C 1s binding energy from the clean face's vacuum level, in eV", "methods_and_checks": ["Plane-wave PAW DFT in VASP 6.6.1, as the difference of total energies with and without a core hole, corrected on a surface for the hole's periodic images. Each functional takes the same structure, which r²SCAN+rVV10 in our DFT code relaxed, mostly from a learned potential's proposal. Each element's binding energies are tied to one measured line, so the functionals' agreement on their size shows little, and it's their changes between members that test them. The runs have a frozen core, and on our test molecules r²SCAN's 2p shifts of Al, Si, P and S were on average 6 to 7% larger than all-electron PySCF's, by up to 0.6 eV, and some metals' were off by as large a share or more. A small shift whose initial- and final-state parts nearly cancel can be off by a larger one. A member with unlike atoms of an element gives the sort that its note names. Unless the quantity names an element, that atom can be of another element from one member to the next, as the one that binds comes first. Outside metals each face has its own zero, its vacuum level, so a change of binding energy between faces includes that of their potentials, and spectra wouldn't show it as it stands. Members can differ in their site and coverage, and their own records have the known errors."], "members": [{"member": "Cl", "note": "1s of C in C10H10ClHf, bonded to H, 2 C and Hf; its sort is unchecked against measurements", "r²SCAN": 290.57, "HSE06": 290.65, "PBEsol": 290.62}, {"member": "Me", "note": "1s of C in C11H13Hf, bonded to H, 2 C and Hf; its sort is unchecked against measurements", "r²SCAN": 290.17, "HSE06": 290.25, "PBEsol": 290.21}], "agreement": {"margin": 0.1, "all methods": {"on_each_member's_sign": {"agree": 2, "disagree": 0}, "on_each_pair's_order": {"agree": 1, "disagree": 0}}, "HSE06 against r²SCAN": {"on_each_member's_sign": {"agree": 2, "disagree": 0}, "on_each_pair's_order": {"agree": 1, "disagree": 0}, "mean_difference": 0.08, "mean_absolute_difference_as_percent_of_the_mean_size": 0.0, "mean_absolute_difference_in_changes_between_members_as_percent_of_their_mean_size": 0.0}, "PBEsol against r²SCAN": {"on_each_member's_sign": {"agree": 2, "disagree": 0}, "on_each_pair's_order": {"agree": 1, "disagree": 0}, "mean_difference": 0.045, "mean_absolute_difference_as_percent_of_the_mean_size": 0.0, "mean_absolute_difference_in_changes_between_members_as_percent_of_their_mean_size": 2.5}}}, {"quantity": "shift from the substrate's own line, of a surface atom that the species has changed, in eV", "methods_and_checks": ["Plane-wave PAW DFT in VASP 6.6.1, as the difference of total energies with and without a core hole, corrected on a surface for the hole's periodic images. Each functional takes the same structure, which r²SCAN+rVV10 in our DFT code relaxed, mostly from a learned potential's proposal. Each element's binding energies are tied to one measured line, so the functionals' agreement on their size shows little, and it's their changes between members that test them. The runs have a frozen core, and on our test molecules r²SCAN's 2p shifts of Al, Si, P and S were on average 6 to 7% larger than all-electron PySCF's, by up to 0.6 eV, and some metals' were off by as large a share or more. A small shift whose initial- and final-state parts nearly cancel can be off by a larger one. A member with unlike atoms of an element gives the sort that its note names. Unless the quantity names an element, that atom can be of another element from one member to the next, as the one that binds comes first. Outside metals each face has its own zero, its vacuum level, so a change of binding energy between faces includes that of their potentials, and spectra wouldn't show it as it stands. Members can differ in their site and coverage, and their own records have the known errors."], "members": [{"member": "Cl", "note": "1s of surface O bonded to Si, and to Hf of the species; its sort is unchecked against measurements", "r²SCAN": -1.26, "HSE06": -1.3, "PBEsol": -1.16}, {"member": "Me", "note": "1s of surface O bonded to Si, and to Hf of the species; its sort is unchecked against measurements", "r²SCAN": -1.44, "HSE06": -1.48, "PBEsol": -1.32}], "agreement": {"margin": 0.1, "all methods": {"on_each_member's_sign": {"agree": 2, "disagree": 0}, "on_each_pair's_order": {"agree": 1, "disagree": 0}}, "HSE06 against r²SCAN": {"on_each_member's_sign": {"agree": 2, "disagree": 0}, "on_each_pair's_order": {"agree": 1, "disagree": 0}, "mean_difference": -0.04, "mean_absolute_difference_as_percent_of_the_mean_size": 3.0, "mean_absolute_difference_in_changes_between_members_as_percent_of_their_mean_size": 0.0}, "PBEsol against r²SCAN": {"on_each_member's_sign": {"agree": 2, "disagree": 0}, "on_each_pair's_order": {"agree": 1, "disagree": 0}, "mean_difference": 0.11, "mean_absolute_difference_as_percent_of_the_mean_size": 8.1, "mean_absolute_difference_in_changes_between_members_as_percent_of_their_mean_size": 11.1}}}]}